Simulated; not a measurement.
{"step": "WO2Cl2* → WO2Cl* + Cl*", "covered_by": "N(CH3)2*, 5 in the cell, or 4.0 a nm²", "face": "tetragonal WSi₂(112)", "about": "Part of a network of reactions for the thermal atomic layer deposition of WSi2 on itself. The slab was cut from the crystal at rev-vdW-DF2's lattice (a = 3.226, c = 7.858 Å), and is 8.4 Å thick, with its lowest 57% of atoms held and Si outermost. In rev-vdW-DF2 it had the lowest surface energy of 19 endings of 9 low-index faces that aren't polar, each in its smallest cell, at chemical potentials midway between those of the film's equilibria with its two neighbouring solids. In rev-vdW-DF2's tests of this slab with Cl, CO and an adatom, a finer k-mesh than the energies' moved an energy of adsorption by up to 0.005 eV (0.3%), a wider cell (where the site was the same) by 0.04 eV (2.4%), and more held layers by 0.09 eV (5.5%), where the percentages are of those energies' mean size. Its outer atoms shift off their symmetric places, in patterns that lie within 0.02 eV a cell of one another. The film is taken to be this form of the crystal, though it may grow in another, or be amorphous.", "method": "Plane-wave PAW DFT in our DFT code. rev-vdW-DF2 made the structures and vibrations, from starts that learned potentials proposed, and r²SCAN+rVV10, optB88-vdW and RPBE are single points on those structures. optB88-vdW is close kin to rev-vdW-DF2, so their agreement shows little. RPBE has no dispersion, so it binds large fragments too weakly, to the slab and to each other. A star marks what is adsorbed. Energies are electronic, with no zero-point energy unless they say so. PET-MAD ran with D3 dispersion. The slab is W24Si60, with its lowest 48 atoms held, in a cell of 1.24 nm² by 25 Å, with a dipole correction. Its k-mesh is 2×2 shifted for structures and 3×3 for energies, which are extrapolated from a Gaussian smearing of 0.2 eV. Each energy had a search for lower electronic states. rev-vdW-DF2's also tested for a magnet, and the other methods have spin only where it found one. In a bond or a structure the slab's atoms are marked (s) and the layer's (l), and z is from the slab's highest atom under the layer alone. Atoms count as bonded within 1.22 times the sum of their covalent radii plus 0.1 Å, and hollows of different stacking aren't told apart. Wavenumbers are with the slab held still, so by the reduced mass the stretch of a bond to one of its atoms is too low, by up to about half where that atom is much the lighter. The layer is held still too, so the stretch of a heavy atom's bond to one of its light atoms can be several times too low. The layer's copies are spectators, and whatever the equation names is added to them. Every structure has that same count, which stay whole on the slab but are arranged anew, and its energy is taken against the layer alone, as its own search arranged it, which needn't be the lowest way. What is added can squeeze the spectators into the rest of a small cell, which can cost more than on a wide face at this coverage. Only a metal atom that is added, bare or in a complex, may bond to spectators, and not if one of its ligands is their like. Any other bond to one counts as another species, and so as another step. Whether such a layer would form, or last at a process's temperature, isn't tested here. Each reactant and product is at its lowest found, in a cell of its own with the whole layer. But WO2Cl2* was sought by landing the free molecule, so a lower form may lie behind a barrier. A path may pass through such a form, and the values still count from the given one.", "the_layer_alone_in_rev-vdW-DF2": {"copies_by_their_bonds": {"N to 1 Si": 5}}, "search": "The learned potential PET-MAD began 18 scans and 40 guesses with the bonds half made, tried tops in 64 further arrangements of the spectators, and refined the lowest. DFT tried 2 of its lowest paths, and a lower one may exist. Moves between sites, of the spectators too, are taken to be faster than the step.", "known_errors": ["Against 15 barriers of small molecules on Ru, Rh, Ir and NiAl, derived from measurements (three are those of functionals that match molecular beams, one of them RPBE), the mean absolute error was 0.41 eV (46% of the mean size) in rev-vdW-DF2, 0.50 (55%) in r²SCAN+rVV10, 0.35 (39%) in optB88-vdW and 0.16 (18%) in RPBE. On average rev-vdW-DF2 put the 7 from the gas 0.56 eV (77%) too low, the 5 splittings on the surface 0.29 eV (31%) too low and the 3 recombinations 0.28 eV (22%) too high. In rev-vdW-DF2, 29 differences between them of over 0.2 eV (0.87 on average) were 58% off, and 86% had the right sign. So rev-vdW-DF2 missed our pass mark (0.2 eV and 25%, with differences under 50% off and 85% right in sign). RPBE met it. Trends between faces are barely tested. No measured case had a halogen, a precursor or a large ligand, or was on Mo or a silicide.", "In all 26 whole reactions that were checked against tabulated enthalpies (of metal halides, carbonyls and RuO₄), all four methods put the way from the gaseous precursor to the film too far uphill, by a mean 1.6 to 1.9 eV a molecule (47% to 57% of the mean size). Their spread doesn't show this error, and how it's shared among the steps is unknown.", "That check is of clean faces. Among spectators only two values were checked, water's binding among O on Ru and CO's barrier to burning among O on Rh (with 0.44 of a layer, against the measured 0.5), and the mean absolute error was 0.18 eV (20% of the mean size) in rev-vdW-DF2, 0.33 (37%) in r²SCAN+rVV10, 0.18 (21%) in optB88-vdW and 0.27 (30%) in RPBE. These are too few for a pass.", "A lower arrangement may exist. A fragment that is no step's reactant has seldom had such a start.", "Of 161 random states and tops on covered faces, a search twice as long from another seed found one lower by over 0.1 eV for 29 (18%), by 1.12 eV at most, and only a higher one for 25. It found one for 1 of the 2 that had none.", "In 14 random cases with no spin in the narrower cells, VASP's r²SCAN+rVV10 gave the saddles' heights over their two ends within 0.008 eV of this program's on average (1.0% of their mean size), and 0.04 eV at worst."], "outcome": "The top is a saddle that was converged on DFT's forces, with a negative curvature along its mode. DFT relaxations from its two sides gave the structures before and after it. Those could stop at 0.05 eV/Å, so either may be a shelf and no true minimum.", "top_above_the_reactants_eV": {"covered": {"rev-vdW-DF2": 0.8, "r²SCAN+rVV10": 0.81, "optB88-vdW": 0.8, "RPBE": 0.62, "range": "0.19 eV, 25% of their mean size (0.01 eV without RPBE)"}, "clean": {"r²SCAN+rVV10": 0.78, "optB88-vdW": 0.74, "RPBE": 0.47}}, "top_above_the_free_molecule_eV": {"covered": {"rev-vdW-DF2": -0.69, "r²SCAN+rVV10": -1.16, "optB88-vdW": -0.82, "RPBE": 2.01, "range": "3.17 eV, 271% of their mean size (0.47 eV without RPBE)", "signs": "differ, but only by RPBE's"}, "clean": {"r²SCAN+rVV10": -2.54, "optB88-vdW": -2.23, "RPBE": -0.98}}, "rise_of_the_top_from_the_clean_face_eV": {"r²SCAN+rVV10": 1.38, "optB88-vdW": 1.41, "RPBE": 2.99, "signs": "agree"}, "rates": {"about": "By transition-state theory, at kT/h over the highest in free energy of the top and the two sides, with no tunnelling, diffusion or count of equivalent paths. Where two fragments meet, a constant is per site, and is to be multiplied by both coverages. The adsorbate's atoms vibrate harmonically on a rigid slab, with imaginary modes and those under 50 cm⁻¹ raised to that, which understates the entropy of what is loosely bound. They leave out the layer's own vibrations and the entropy of its arrangements. The products apart have no energy here, so no rise to them is counted.", "°C": [200, 300, 400], "forward": {"rev-vdW-DF2_zero_point_change_to_the_top_eV": -0.02, "rev-vdW-DF2_prefactor_over_the_top_at_300_°C_per_s": "2.8e+12", "log10_rate_constant_per_s": {"rev-vdW-DF2": [4.1, 5.5, 6.6], "r²SCAN+rVV10": [4.0, 5.5, 6.5], "optB88-vdW": [4.1, 5.6, 6.6], "RPBE": [6.0, 7.1, 7.9], "range": [2.0, 1.6, 1.4], "range_without_RPBE": [0.1, 0.1, 0.1]}}, "from_the_gas": {"about": "Of an ideal gas that is trapped at every collision, and then either leaves or takes this step, on 15 sites a nm². It assumes a free way to where the path begins, which may be a ready hole in the layer, so the real chance may be orders of magnitude lower.", "collisions_per_site_and_s_at_10_Pa": [4800.0, 4300.0, 4000.0], "log10_chance_per_collision_if_the_way_in_is_free": {"rev-vdW-DF2": [-0.1, -0.6, -1.2], "r²SCAN+rVV10": [0.0, 0.0, 0.0], "optB88-vdW": [0.0, -0.1, -0.4], "RPBE": [-28.0, -24.1, -21.3], "range": [28.0, 24.1, 21.3], "range_without_RPBE": [0.1, 0.6, 1.2]}}}, "in_rev-vdW-DF2": {"apart": {"WO2Cl2*": "W to 2 Si and 1 W; O to 1 Si (×2)", "Cl*": "Cl to 1 Si"}, "along_the_path": {"before": {"eV_against_the_top_on_the_structures_mesh": -0.52, "parting_W1–Cl2_Å": 2.81, "bonded": "W to 3 Si and 1 W; Cl to 1 Si; O to 1 Si (×2)"}, "top": {"eV_against_the_top_on_the_structures_mesh": 0.0, "parting_W1–Cl2_Å": 3.6, "bonded": "W to 3 Si and 1 W; Cl to 1 Si and 1 W; O to 1 Si (×2)"}, "after": {"eV_against_the_top_on_the_structures_mesh": -0.01, "parting_W1–Cl2_Å": 3.75, "bonded": "W to 3 Si and 1 W; Cl to 1 Si and 1 W; O to 1 Si (×2)"}}, "at_the_top": {"bonds_to_the_slab_Å": {"W1–Si(s)": [2.53, 2.73, 2.76], "W1–W(s)": [2.58], "Cl2–Si(s)": [2.24], "Cl2–W(s)": [2.93], "O4–Si(s)": [1.67], "O5–Si(s)": [1.72]}, "own_bonds_Å": {"W1–Cl3": 2.42, "W1–O4": 1.99, "W1–O5": 1.89}, "bader_charge_e": -2.47, "bader_charges_e": {"W1": 1.44, "Cl2": -0.66, "Cl3": -0.58, "O4": -1.38, "O5": -1.3}, "work_function_eV": {"the_layer_alone": 3.69, "with_it": 4.37}, "wavenumbers_cm-1": "41 83 98 107 125 151 167 196 240 251 267 505 552 639 657", "to_the_nearest_spectators_Å": ["O5–H(l) 2.48", "Cl3–H(l) 2.49", "O4–H(l) 2.70"], "structure_Å": "W1 0.00 0.00 1.14; Cl2 2.51 -2.59 1.21; Cl3 -0.63 0.48 3.43; O4 -1.13 -1.60 1.48; O5 1.72 0.66 1.54; W(s) 0.29 -0.52 -1.37; Si(s) -0.74 1.85 -0.42; Si(s) 2.33 0.89 -0.05; Si(s) -1.23 -2.10 -0.11; W(s) 3.49 -3.73 -1.31; Si(s) 2.70 -1.37 -0.67; H(l) 2.80 2.19 3.16; H(l) -2.81 1.64 3.12; H(l) -1.82 -4.19 1.78"}}, "notes": ["In RPBE the reactant lies above the free molecule at this structure, so barriers and rates from that state mean little there."], "doubts": ["The barrier to getting through the layer from the gas has no estimate here, and may be what limits this step.", "Some of these results are doubtful; see the notes after them."], "notes_on_the_results": {"doubts": ["WO2Cl2*, with the layer, moves an atom of the slab by about 1.14 Å, so it doesn't simply lie on the face as that was cut.", "On PET-MAD 13 of 112 starts of WO2Cl2* on the clean face broke up, so it may split as it lands. Its state is only the lowest that stayed whole.", "On a rigid slab the saddle has no imaginary mode, so its lowest one is left out of the rates.", "The top, with the layer, moves an atom of the slab by about 1.14 Å, so it doesn't simply lie on the face as that was cut."]}, "run_times": ["a search for a fragment's layers with the learned potential PET-MAD (165 atoms): 5,395 s on 16 vCPUs (AMD EPYC).", "anneals by molecular dynamics, and relaxations with a learned potential, and not DFT (129 atoms): 86 s on one shared H100.", "relaxations with a learned potential, and not DFT (129 atoms): 1 s on one shared H100.", "rev-vdW-DF2 relaxation of a slab in our DFT code, 5 runs (129 atoms): 134 to 372 s each on 16 vCPUs (AMD EPYC, Intel Xeon).", "rev-vdW-DF2 single point on a slab in our DFT code, with a search for lower electronic states, 3 runs (129 to 134 atoms): 35 to 313 s each on 16 vCPUs (AMD EPYC, Intel Xeon).", "a search for a fragment's poses with the learned potential PET-MAD (89 atoms): 1,208 s on 16 vCPUs (AMD EPYC).", "a search for a step's saddles with the learned potential PET-MAD, 2 runs (89 to 134 atoms): 828 to 2,390 s each on 16 vCPUs (AMD EPYC).", "a search for a fragment's poses among spectators with the learned potential PET-MAD (134 atoms): 1,489 s on 16 vCPUs (Intel Xeon).", "rev-vdW-DF2 search for a saddle and its ends in our DFT code, with the learned potential PET-MAD choosing the steps (134 atoms): 860 s on 16 vCPUs (AMD EPYC).", "r²SCAN+rVV10 single point on a slab in our DFT code, with a search for lower electronic states, 2 runs (129 to 134 atoms): 118 to 169 s each on 16 vCPUs (AMD EPYC).", "optB88-vdW single point on a slab in our DFT code, with a search for lower electronic states, 2 runs (129 to 134 atoms): 59 to 135 s each on 16 vCPUs (AMD EPYC, Intel Xeon).", "RPBE single point on a slab in our DFT code, with a search for lower electronic states, 2 runs (129 to 134 atoms): 38 to 60 s each on 16 vCPUs (AMD EPYC).", "rev-vdW-DF2 force constants of an adsorbate by finite differences in our DFT code (134 atoms): 966 s on 16 vCPUs (Intel Xeon)."]}